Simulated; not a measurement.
{"formula": "RaTiF6", "space_group": "R-3m", "property": "electric field gradients and quadrupole couplings", "method": {"name": "r²SCAN", "program": "dft", "known_error": "In our tests on 74 crystals, 83 quadrupole couplings of various elements lay typically 10% from the measured ones, and within 25% four times in five, though small ones can be far off."}, "notes": ["The gradients are for atoms at rest. Vzz is the tensor's principal value of largest size. A coupling is the size of eQVzz/h, for the isotope's tabulated quadrupole moment Q (Stone, IAEA, INDC(NDS)-0833, 2021).", "We haven't compared a gradient at Ra with measurement, so the known error doesn't cover it.", "The values leave out spin–orbit coupling.", "The remaining notes are on the crystal's structure and ground state.", "Rough estimates, from structures that learned potentials relaxed, put some other structures of this formula higher, and DFT didn't calculate them.", "Nearly all the compounds of Ra from which the hull is built are copies of like elements' compounds, so a missing competing phase is likelier than usual.", "The gap of a halide in r²SCAN is typically 25 to 35% too narrow, by our tests."], "structure": {"cell": {"a": 7.537, "c": 7.375}, "sites": [["Ra", "3a", 0, 0, 0], ["Ti", "3b", 0, 0, 0.5], ["F", "18h", 0.1146, 0.8854, 0.6526]], "relaxed_in": "r²SCAN", "starting_structure": "a guess, made by putting other elements into another crystal's structure, with its cell estimated from like compounds, by learned potentials and a fit to DFT's volumes"}, "values": {"sites": {"Ra": {"Vzz_1e21_V_per_m2": 11.1, "asymmetry": 0.0}, "Ti": {"Vzz_1e21_V_per_m2": -1.41, "asymmetry": 0.0, "Vzz_axis": "along c", "isotope": "49Ti", "quadrupole_coupling_size_MHz": 8.44, "highest_NQR_line_MHz": 1.81}, "F": {"Vzz_1e21_V_per_m2": 4.7, "asymmetry": 0.58}}}, "ground_state": {"method": "r²SCAN", "program": "dft", "energy_above_hull_meV_per_atom": 0, "magnetic_order": "none"}, "run_times": {"this_property": ["r²SCAN single point with electric field gradients (8 atoms, 320 k-points): 16 s on 4 vCPUs (Intel Xeon)."]}}